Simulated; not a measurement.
{"formula": "ScNiRhPt", "space_group": "Pmmm", "property": "magnetic ground state among collinear orders", "method": {"name": "r²SCAN", "program": "dft", "known_error": "On metals of V to Ni other than oxides and halides in our tests, it told rightly whether a magnet has a net moment or is an antiferromagnet in 82 of 96, made strong magnets' net moments 14% too large on average, and gave moments to 13 of 22 that have no magnetic order. Its competing phases and elements may have used any of our builds. Put on one zero, their energies agreed within 0.13 meV per atom in nine of ten, but about one magnetic run in fifty ended in another state."}, "notes": ["The moments are spins alone, and a site's is that within a sphere whose radius is about 0.4 of its atom's shortest bond.", "The values with spin–orbit coupling rest on a further run, with no atom moved and the spins started along c. All the others leave it out.", "Moments that are too large can reverse the polarisation's sign, as they do in iron.", "In our tests r²SCAN made most magnetic metals' net moments too large, a few by over half. A weak moment can be several times too large, and even a large one may not be real."], "caution": "Some of these results are doubtful; see the notes after them.", "values": {"magnetic_order": "ferromagnetic", "kind_of_order_is_decided_in_this_method": true, "net_moment_μB_per_formula_unit": 1.06, "magnetisation_T": 0.21, "site_moments_μB": {"Sc": -0.07, "Ni": 0.77, "Rh": 0.34, "Pt": 0.15}, "spin_polarisation_at_fermi_level_percent": -39, "with_spin_orbit": {"sizes_of_spin_moments_μB": {"Ni": 0.76, "Rh": 0.34, "Pt": 0.15}, "net_spin_moment_μB_per_formula_unit": 1.05}, "without_it_on_the_same_k_points": {"sizes_of_spin_moments_μB": {"Ni": 0.77, "Rh": 0.34, "Pt": 0.15}, "net_spin_moment_μB_per_formula_unit": 1.06}, "list_of_orders": [{"order": "parallel spins", "energy_meV_per_magnetic_atom": 0}, {"order": "spins opposed in all of the Ni–Ni pairs at 3.73 Å, none at 3.88 Å and none at 4.00 Å (no moment on Rh)", "energy_meV_per_magnetic_atom": 44}, {"order": "spins opposed in all of the Ni–Ni pairs at 3.73 Å, all at 3.88 Å and all at 4.00 Å (0.6 μB on Ni and no moment on Rh)", "energy_meV_per_magnetic_atom": 65}, {"order": "spins opposed in none of the Ni–Ni pairs at 3.73 Å, all at 3.88 Å and all at 4.00 Å (0.5 μB on Ni and no moment on Rh)", "energy_meV_per_magnetic_atom": 72}]}, "structure": {"cell": {"a": 3.734, "b": 3.877, "c": 3.995}, "sites": [["Sc", "1a", 0, 0, 0], ["Ni", "1g", 0, 0.5, 0.5], ["Rh", "1f", 0.5, 0.5, 0], ["Pt", "1d", 0.5, 0, 0.5]], "relaxed_in": "r²SCAN", "starting_structure": "a calculated one from the Alexandria database"}, "ground_state": {"method": "r²SCAN", "program": "dft", "energy_above_hull_meV_per_atom": 4}, "notes_on_the_results": {"notes": ["By their coarse meshes of k-points, the list's energies can be several meV off.", "The polarisation is averaged over about 0.1 eV, and is negative since it favours the minority spin.", "This is the lowest state found from 11 collinear starts. The list's distances and energies, per Ni, are from rougher runs with fewer k-points, on the structure relaxed from parallel spins. With the full k-points, and relaxed only where that promised a gain, the best other state lies 43 meV per Ni higher. The list leaves out further states, from +74 up."]}}